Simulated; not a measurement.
{"formula": "HfZr2NiRh2In3", "space_group": "Amm2", "property": "optical response and colour of a metal", "method": {"name": "r²SCAN", "program": "dft", "known_error": "In our tests on 21 metals, its reflectance near 633 nm missed the measured one by 4 percentage points in the median, but by 19 to 28 in copper, TiN and AuAl₂, and in an earlier test by 38 in VN."}, "notes": ["The spectrum is that of independent particles, without local fields or spin–orbit coupling. The free electrons' damping isn't calculated, but taken as 0.1 eV. The transitions between bands are smeared by 0.1 eV, and their lifetimes, which would smooth peaks and dips, are left out.", "A reflectance is a flat surface's at normal incidence, and the colour is that of its mirror reflection in daylight. They and ε are means over polarisations. The film is free-standing and has that mean ε, and the sunlight is AM1.5G. The sphere is far smaller than the wavelength, and a value for a range is a mean over photon energy.", "The lowest plasmon is taken as the first energy at which ε₁ rises through zero with an ε₂ under 2, or under 5 if that zero is sharp. The strongest peak of energy loss can lie far higher. Over 8 eV ε₁ often grazes zero, so the plasmon can be many eV wide, and another zero could have counted. Its energy hasn't been tested against measurement."], "structure": {"cell": {"a": 3.361, "b": 12.975, "c": 7.537}, "sites": [["Hf", "2a", 0, 0, 0], ["Zr", "4d", 0, 0.2006, 0.3995], ["Ni", "2a", 0, 0, 0.5991], ["Rh", "4e", 0.5, 0.1653, 0.098], ["In", "2b", 0.5, 0, 0.3386], ["In", "4e", 0.5, 0.1302, 0.73]], "relaxed_in": "r²SCAN", "starting_structure": "a calculated one from the Open Quantum Materials Database"}, "values": {"unscreened_plasma_energy_of_free_electrons_eV": 2.62, "least_unscreened_plasma_energy_over_polarisations_eV": 1.34, "polarisation_of_plasmon_and_onset": "along a", "lowest_plasmon_eV": 13.88, "interband_onset_eV": null, "reflectance_percent": {"450 nm": 51, "550 nm": 55, "633 nm": 52, "650 nm": 54}, "permittivity_at_633_nm": {"ε1": 7.1, "ε2": 23}, "interband_ε2": {"0.5 eV": 23, "0.75 eV": 22, "1 eV": 26, "1.25 eV": 31, "1.5 eV": 26, "2 eV": 23, "3 eV": 17, "5 eV": 10}, "colour_CIELAB": {"L*": 78, "a*": -3, "b*": 3, "C*": 4}, "sunlight_absorbed_by_an_opaque_piece_percent": 45, "daylight_through_a_10_nm_film_percent": 18, "width_of_hyperbolic_range_eV": 0.08, "absorption_of_a_small_sphere_in_water_um2_per_um3": {"400 to 700 nm": 11, "700 to 1350 nm": 4.0}, "mean_interband_ε2_from_800_to_2500_nm": 26}, "ground_state": {"method": "r²SCAN", "program": "dft", "energy_above_hull_meV_per_atom": 4, "magnetic_order": "none"}, "notes_on_the_results": {"notes": ["The free electrons' plasma energy is 2.62 eV (4.1 along a, 1.4 along b and 1.3 along c). The plasmon is given for light polarised along a, where the crystal conducts best. That polarisation's ε₁ first rises through zero at 1.03 eV, but with an ε₂ of 16 that is too damped to count as a plasmon. The lowest zero that is sharp, or has little loss, is the plasmon at 13.88 eV.", "Up to 8 eV, the mean ε₂ of the transitions between bands has a local peak of 32 at 1.2 eV. For light polarised along a, the ε₂ of the transitions between bands is already over 1 at 0.3 eV, the lowest energy that is looked at, so no onset is given. A clear window, in which it stays under 1 just above the plasmon, is looked for only where the plasmon lies under 5 eV.", "At 633 nm, depending on the polarisation, it reflects 49% along a, 54% along b and 53% along c, a contrast of 5 points.", "The absorption of a small sphere of it in water has no strong, clear peak between 0.5 and 5 eV, but rises to 54 μm² per μm³ by 5 eV. The sphere's plasmon needs ε₁ near −3.5 and a small ε₂.", "From 0.43 eV to 0.51 eV the crystal is hyperbolic: ε₁ is negative for one polarisation and positive for another, and in both larger in size than ε₂. The loss matters least at 0.47 eV, where ε is −61 + 49i along a, 22 + 23i along b and 24 + 18i along c. Its lower end is set by the positive ε₁, and just beyond it ε is 20 + 21i along c. Its upper end is set by the negative ε₁, and just beyond it ε is −44 + 46i along a."]}, "run_times": {"this_property": ["r²SCAN single point with independent-particle optics (9 atoms, 396 k-points, 99-point k-mesh for the optics, 152 bands, k·p interpolation between the k-points): 2.1 min on 4 vCPUs (AMD EPYC)."]}}